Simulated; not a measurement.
{"formula": "CdGeAsP", "space_group": "Cc", "property": "point defect", "of": {"defect": "O on As's site"}, "method": {"name": "r²SCAN supercell at one k-point, searched from several starting structures in PBEsol, corrected for its size, and set against HSE06's band edges", "program": "VASP 6.6.1, with our DFT code for the band edges and the permittivity, and pydefect 0.10.1 for the correction", "known_error": "Twenty donors' levels were 0.15 eV from measured ones on average, but the seven deeper than 0.1 eV were 0.4 off and the worst 1.4; formation energies were 0.5 eV off for Schottky and Frenkel pairs, nearly all in halides, and a like calculation of neutral oxygen vacancies was 0.8 eV off."}, "notes": ["Charges from +1 to −1 were calculated, in a supercell of 48 atoms whose images lie 10.8 Å apart. There, at one mean-value k-point, away from Γ, VASP relaxed nine defect structures with PBEsol, and then, with r²SCAN, the best at each charge that the defect held. A relaxation stops, often at its first step in the second functional, once it is predicted to gain under 4 meV more in the first or 8 meV in the second, and that gain is counted. One that runs out of steps may have up to 50 meV left. The size correction (after Kumagai and Oba) uses a static permittivity of 14.8 to 14.9 by axis.", "O₂ is taken as no richer than at 1000 K and 1 bar, and all else is at 0 K.", "Only the nearest neighbours are listed, so longer bonds may be left out."], "values": {"host_band_gap_eV": 1.03, "stable_charges": [1, -1], "further_charges_may_be_stable": true, "transition_levels": [{"charges": "+1/-1", "above_valence_band_eV": 0.58, "below_conduction_band_eV": 0.45}], "formation_energy_with_fermi_level_at_valence_band_top_eV": {"+1": 1.57, "0": 2.16, "-1": 2.73}, "formation_energy_with_fermi_level_in_mid_gap_eV": 2.09, "growth_for_these_energies": {"favours_the_defect": "most", "chemical_potentials_from_elements_at_0_K_eV": {"O": -3.23, "As": -0.23}, "in_equilibrium_with": ["elemental Ge", "solid CdGeP₂ from the Materials Project", "solid Cd₃As₂ from the Materials Project", "solid Cd₂P₂O₇ from the Materials Project"]}, "capture_of_a_carrier": {"charge_before": -1, "captures": "hole", "zero_phonon_line_eV": 0.58, "relaxation_energy_eV": 0.24, "mean_phonon_energy_meV": 23, "huang_rhys_factor": 10.7, "classical_barrier_to_nonradiative_capture_eV": 0.11, "emission_peak_if_radiative_eV": 0.33, "emission_width_at_300_K_eV": 0.27}}, "structure": {"cell": {"a": 8.302, "b": 8.304, "c": 6.871, "beta": 126.49}, "sites": [["Cd", "4a", 0, 0.1343, 0], ["Ge", "4a", 0.0128, 0.3795, 0.5005], ["As", "4a", 0.1481, 0.1378, 0.7493], ["P", "4a", 0.1182, 0.3931, 0.2513]], "relaxed_in": "r²SCAN", "starting_structure": "a calculated one from the Open Quantum Materials Database"}, "ground_state": {"method": "r²SCAN", "program": "our DFT code", "energy_above_hull_meV_per_atom": 3, "magnetic_order": "none"}, "notes_on_the_results": {"notes": ["Aligned by the mean electrostatic potential, HSE06's valence-band top lies 0.21 eV below r²SCAN's, and its conduction-band bottom 0.16 eV above r²SCAN's, whose gap is 0.66 eV with the supercell's settings. Unless it is said below, a deep level stays put while those edges move, so its depth changes by that edge's shift.", "The level (+1/−1) takes more than one electron at once, but there the charge 0 lies 0.00 eV higher, so near that a negative U isn't shown.", "At a charge of +1, it has 2 Ge at 1.88 Å, where As had 2 Ge at 2.44 Å and 2 Cd at 2.65 Å (of which 2 Cd are now 3.23 to 3.54 Å away), and lies 0.7 Å off the site. At a charge of −1, it has 1 Ge at 1.81 Å and 2 Cd at 2.29 to 2.36 Å, where As had 2 Ge at 2.44 Å and 2 Cd at 2.65 Å (of which 1 Ge is now 2.93 Å away), and lies 0.8 Å off the site.", "These energies put the crystal 3 meV per atom above its competing phases of other formulas, which is within the functional's error, so it is taken as level with them, which narrows the chemical potentials' range or fixes them.", "At a charge of −1 the defect can capture a hole from the valence-band top, which frees 0.58 eV. The atoms then move, by 3.3 amu^½ Å in mass-weighted distance, and give 0.24 eV to phonons, so the emission peaks at 0.33 eV. By the forces that set off that motion, the phonons' mean energy is 23 meV, and so the Huang–Rhys factor is 11. That makes the band 0.18 eV wide at half its height in the cold, and 0.27 eV at 300 K. The two states' parabolas cross 0.11 eV up, which is the classical barrier to capture without light. Any error in HSE06's gap passes into these energies. This capture is at the level (0/−1), 0.58 eV above the valence-band top and 0.45 eV below the conduction-band bottom. That isn't among the levels above, since the state at a charge of 0 misses being stable by 0.00 eV where it comes nearest. In that state, with one unpaired electron and 38% of the atoms' spin on one Ge, it has 1 Ge at 1.82 Å and 2 Cd at 2.32 to 2.38 Å, where As had 2 Ge at 2.44 Å and 2 Cd at 2.65 Å (of which 1 Ge is now 2.95 Å away), and lies 0.6 Å off the site. Stiff modes rule the phonons' mean energy, so the Huang–Rhys factor is a lower bound. In our tests in GaN, this method's emission peaks were 0.15 to 0.9 eV too low.", "The remaining notes are on the crystal's structure and ground state.", "At its size, the gap in r²SCAN is typically 20 to 40% too narrow, by our tests, and can be under half the real one."]}, "run_times": {"this_property": ["Our DFT code, r²SCAN single point (8 atoms, 60 k-points): 8 s on 4 vCPUs (AMD EPYC).", "Our DFT code, HSE06 single point with band energies (8 atoms, 75 k-points, bands at 3 k-points): 78 s on 16 vCPUs (AMD EPYC).", "Our DFT code, r²SCAN single point with band energies (8 atoms, 5×5×5 k-mesh, bands at 4 k-points): 14 s on 4 vCPUs (AMD EPYC).", "Our DFT code, r²SCAN DFPT Γ-point phonons, permittivity and Born charges with their ground state (8 atoms, 200 k-points, further k-points of its own for the field's response): 4.7 min on 16 vCPUs (AMD EPYC).", "pydefect, finite-size charge corrections, 9 runs: 2 to 4 s each on 4 vCPUs (AMD EPYC), summing to 24 s.", "Its runs, timed or not, include those on the perfect crystal, and any on an element, but not those behind its hull of competing phases."]}}